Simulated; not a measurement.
{"formula": "SrZnCo2F8", "space_group": "P2/m", "property": "altermagnetism and spin splitting", "method": {"name": "r²SCAN+U (U = 2.3 eV on Co)", "program": "dft", "known_error": "Its classing of a given order agreed with a second analysis for all 137 antiferromagnets in our tests, so it is as sure as the calculated order and structure."}, "notes": ["These values belong to the calculated collinear order, which may well not be the real one, and another order would have others.", "The remaining notes are on the crystal's structure and ground state.", "In our tests on five chlorides and bromides, the gap in r²SCAN with a U was up to 1.5 eV too narrow. We have tested no fluoride, whose gap may be several eV too narrow.", "r²SCAN+U can choose the wrong magnetic order, or give one to a crystal that really has none."], "values": {"is_altermagnet": false, "largest_spin_moment_within_a_sphere_μB": 2.63}, "structure": {"cell": {"a": 4.836, "b": 6.668, "c": 4.927, "beta": 91.71}, "sites": [["Sr", "1a", 0, 0, 0], ["Zn", "1b", 0, 0.5, 0], ["Co", "2l", 0.5, 0.2643, 0.5], ["F", "2m", 0.3679, 0, 0.7004], ["F", "2n", 0.3194, 0.5, 0.7124], ["F", "4o", 0.1858, 0.2845, 0.2267]], "relaxed_in": "r²SCAN+U (U = 2.3 eV on Co)", "starting_structure": "a calculated one from the Alexandria database"}, "ground_state": {"method": "r²SCAN+U", "program": "dft", "energy_above_hull_meV_per_atom": 75, "magnetic_order": "antiferromagnetic"}, "notes_on_the_results": {"notes": ["In the calculated order, spins are parallel out to 3.14 Å, and opposed in all of the Co–Co pairs at 3.53 Å and in all at 4.84 Å. The real crystal's pattern can be another.", "It isn't an altermagnet, since a translation takes one spin's atoms to the other's, which makes the two spins' bands the same at every k-point. None of the orders that were searched is one."]}}